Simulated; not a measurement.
{"material": "amorphous SiO₂/largely crystalline HfO₂ with an oxide layer of 75% Lu and 25% Ba", "family": "dipole layers between amorphous silica and largely crystalline hafnia", "design": {"dopant": "Lu", "codopant": "Ba", "share": 25}, "added_cations_1e14_per_cm2": {"Ba": 1.81, "Lu": 5.44}, "method": "Learned potentials made this structure. NEP89 quenched the two films, and PET-MAD relaxed them, and then, with every mass set to 25 u, melted the middle of the stack at 5000 K, held it at 3200 K for 4.5 ps, cooled it to 1400 K in 9 ps and then to 100 K, and relaxed it. r²SCAN at 500 eV (PAW, Γ point, dipole correction) then relaxed it for up to 12 steps, towards 0.12 eV/Å. Atoms tagged 0 stayed where the potentials put them, and those tagged 2 moved as one body. The undoped stacks' and crystalline oxides' values were calculated beforehand in the DFT code, with the same PAW files. A threshold shift is the vacuum step of a blank, which is the same stack with a layer of HfO₂, less this stack's.", "check_against_measurements": "This method missed its check: for six elements, differences between mean shifts were 0.32 V off, where 0.25 was allowed and predicting no change gives 0.44. That supports a large change's direction, and not its size. The other quantities are unchecked. No measured shift was compared for Ba. No measured shift was compared for Lu.", "limits": "There is no silicon channel, gate metal or fixed charge, and the layer was put at the interface by hand. The potentials have no explicit long-range electrostatics. PET-MAD's energies favour large dipoles more than r²SCAN's do, so it probably exaggerates differences between layers. The slab's free faces can set its gap. The melt's height is fixed by an assumed volume for each oxide, which the added thickness mostly repeats.", "note": "This is one small glass. Its step scatters from glass to glass by 0.6 to 1.2 V, depending on the layer, so only the mean of many is a prediction. A state's shares are as the DFT code divides it among the atoms, and another division would give other shares.", "zero_of_the_shifts": "The blank only adds HfO₂ to HfO₂, which should shift nothing, yet its vacuum step lies 0.26 ± 0.05 V from that of the stack with no layer, for an unknown cause. So the zero of these shifts is unsure by about that much, and those from the blank were mostly more negative than the measured ones.", "threshold_shift_of_all_cells_V": {"mean": -0.548, "standard_error": 0.073, "cells": 128, "mean_from_the_stack_with_no_layer": -0.284}, "r2SCAN": {"vacuum_step_hafnia_less_silica_eV": -1.394, "slab_gap_eV": 3.297, "highest_filled_state_shares": {"O": 0.82, "Si": 0.02, "Hf": 0.0, "Ba": 0.0, "Lu": 0.16}, "lowest_empty_state_shares": {"O": 0.4, "Si": 0.0, "Hf": 0.59, "Ba": 0.0, "Lu": 0.0}, "threshold_shift_V": -0.191, "largest_force_left_eV_per_angstrom": 0.105, "dopants": {"Ba": {"effective_coordination_number": 5.77, "oxygen_bond_angstrom": 2.767, "share_of_its_oxygens_on_Si": 0.92, "share_of_its_oxygens_on_Hf": 0.0}, "Lu": {"effective_coordination_number": 5.06, "oxygen_bond_angstrom": 2.189, "share_of_its_oxygens_on_Si": 0.68, "share_of_its_oxygens_on_Hf": 0.32}}, "Si_O_Si_bridges": 37, "oxygens_on_one_Si": 22, "O_O_bonds": 0}, "structure_from_the_learned_potentials": {"cell_angstrom": [10.5, 10.5, 29.0], "elements": "O O Si O O O O Si O O O Si O O O Si O Si Si O O O O O O O Si O Si Si O O O Si O O Si O Si O Si O O O O Si O O Si O Si O O O O Si O O Si O O Si Si O O Si Si O Si Si O O O Hf O Hf O Hf Hf Hf Hf Hf O O O O O Hf O O O O O O O Hf O Hf O Hf O Hf O O Hf O Hf O Hf O O O Hf O O O O Hf O O O O O Hf O Hf Hf O O O Hf O Hf O O O O Hf O Hf O O O O Ba O O Ba Lu O Lu O O O O O O Lu O Lu O Lu Lu", "tags": "0111011001111001111101001101100101010000011001100000110001111011000011011112221212222212111212112221222111221211112221221212112112111111222221211111111111111111111", "positions_angstrom": [[8.967, 6.445, 8.159], [2.577, 6.609, 15.015], [5.866, 5.488, 16.825], [5.056, 6.933, 9.583], [9.405, 0.626, 8.045], [8.761, 5.755, 12.362], [9.217, 4.554, 10.169], [9.169, 3.607, 6.29], [5.308, 5.463, 5.331], [4.788, 0.845, 14.29], [10.102, 8.058, 13.217], [10.012, 6.469, 13.138], [0.86, 5.781, 12.416], [7.286, 8.563, 7.923], [1.901, 3.538, 7.572], [1.78, 6.724, 16.391], [8.375, 0.387, 10.464], [2.056, 4.374, 9.021], [9.554, 10.418, 9.512], [2.722, 9.538, 9.644], [4.008, 9.13, 7.412], [3.655, 4.688, 9.099], [6.119, 5.39, 7.764], [0.86, 5.498, 8.832], [2.758, 1.251, 10.888], [4.914, 0.049, 11.715], [3.455, 10.267, 8.407], [10.22, 3.464, 12.296], [1.825, 10.41, 10.719], [6.698, 5.622, 6.212], [3.082, 10.198, 5.25], [0.479, 0.447, 10.014], [2.336, 0.606, 7.583], [4.846, 10.055, 13.303], [7.866, 4.524, 5.865], [0.871, 8.095, 16.398], [9.377, 0.523, 6.418], [7.292, 7.122, 5.856], [1.704, 3.716, 5.969], [3.676, 7.601, 5.116], [1.979, 0.696, 5.988], [1.479, 9.621, 12.015], [0.514, 0.411, 14.491], [3.804, 6.419, 7.296], [4.608, 0.813, 8.93], [5.683, 1.983, 15.038], [5.096, 2.546, 10.882], [8.884, 2.026, 5.966], [8.414, 7.812, 8.833], [9.402, 3.874, 7.875], [4.685, 5.792, 8.487], [0.396, 0.261, 5.841], [1.739, 3.898, 10.566], [5.149, 5.973, 15.49], [2.661, 4.949, 5.406], [9.754, 5.168, 8.78], [0.123, 4.007, 5.608], [4.003, 5.407, 12.834], [1.19, 4.2, 12.085], [6.427, 4.946, 10.304], [7.639, 7.412, 10.182], [7.172, 8.71, 6.289], [8.88, 4.257, 11.757], [5.303, 3.358, 14.243], [8.358, 9.813, 5.92], [4.127, 9.036, 5.795], [3.829, 6.07, 5.713], [2.122, 2.226, 5.413], [6.327, 6.536, 10.578], [4.356, 1.167, 10.646], [5.762, 9.239, 5.623], [9.624, 8.807, 9.192], [9.747, 5.957, 14.65], [9.402, 5.21, 16.379], [1.886, 1.604, 18.054], [3.916, 9.397, 22.349], [0.414, 5.516, 23.829], [2.163, 1.561, 23.452], [3.93, 8.327, 18.618], [7.411, 4.153, 22.359], [5.657, 5.481, 19.793], [2.164, 6.813, 23.457], [9.154, 5.564, 21.877], [7.416, 7.961, 23.884], [9.152, 0.313, 21.866], [0.414, 7.959, 23.88], [0.836, 5.48, 16.776], [0.414, 4.15, 22.354], [0.404, 1.669, 20.163], [3.893, 9.634, 20.228], [7.36, 4.422, 20.199], [5.667, 8.283, 22.068], [7.245, 1.472, 19.098], [2.163, 5.562, 21.874], [7.302, 4.762, 16.587], [0.287, 8.393, 18.345], [7.411, 2.708, 23.882], [7.413, 9.399, 22.349], [9.16, 3.037, 22.065], [9.115, 5.626, 19.748], [9.163, 8.283, 22.065], [0.413, 9.398, 22.351], [7.408, 0.266, 23.823], [0.413, 4.428, 20.253], [7.432, 8.221, 18.637], [0.359, 9.663, 20.08], [9.159, 1.562, 23.451], [5.662, 3.036, 22.068], [2.13, 0.439, 19.699], [5.665, 5.565, 21.876], [4.077, 1.517, 19.297], [8.978, 6.894, 17.95], [0.432, 2.987, 18.672], [5.292, 2.14, 16.649], [3.915, 0.263, 23.822], [2.165, 3.034, 22.062], [0.414, 2.706, 23.875], [9.133, 0.504, 19.652], [5.661, 0.314, 21.864], [3.914, 7.958, 23.88], [4.02, 6.905, 19.947], [2.164, 8.284, 22.065], [7.409, 6.914, 20.066], [5.665, 6.812, 23.462], [3.59, 9.056, 13.661], [3.608, 2.782, 17.67], [5.662, 1.559, 23.452], [2.216, 4.085, 18.472], [0.531, 6.855, 19.585], [0.406, 0.266, 23.822], [5.702, 0.42, 19.742], [1.981, 3.515, 13.322], [2.271, 5.613, 19.725], [9.555, 1.585, 18.011], [2.2, 9.359, 18.366], [3.982, 4.42, 20.304], [7.41, 5.516, 23.839], [9.162, 6.814, 23.461], [3.91, 2.706, 23.882], [3.914, 4.15, 22.356], [2.161, 0.311, 21.869], [9.713, 3.293, 15.902], [3.914, 5.516, 23.831], [5.009, 4.53, 17.879], [8.437, 10.322, 13.041], [7.266, 1.633, 15.173], [7.434, 9.632, 20.22], [7.228, 2.547, 9.404], [1.367, 9.095, 13.977], [5.675, 9.387, 18.299], [3.45, 4.549, 14.594], [9.047, 9.45, 18.237], [2.662, 2.966, 15.919], [9.276, 4.222, 18.316], [6.124, 9.122, 13.605], [5.971, 6.794, 17.894], [7.653, 3.293, 12.013], [0.857, 2.38, 14.837], [2.745, 6.825, 17.76], [4.809, 7.221, 13.697], [6.078, 6.686, 12.143], [5.61, 4.173, 12.158], [7.832, 2.499, 17.069]]}, "structure_after_r2SCAN": {"cell_angstrom": [10.5, 10.5, 29.0], "elements": "O O Si O O O O Si O O O Si O O O Si O Si Si O O O O O O O Si O Si Si O O O Si O O Si O Si O Si O O O O Si O O Si O Si O O O O Si O O Si O O Si Si O O Si Si O Si Si O O O Hf O Hf O Hf Hf Hf Hf Hf O O O O O Hf O O O O O O O Hf O Hf O Hf O Hf O O Hf O Hf O Hf O O O Hf O O O O Hf O O O O O Hf O Hf Hf O O O Hf O Hf O O O O Hf O Hf O O O O Ba O O Ba Lu O Lu O O O O O O Lu O Lu O Lu Lu", "tags": "0111011001111001111101001101100101010000011001100000110001111011000011011112221212222212111212112221222111221211112221221212112112111111222221211111111111111111111", "positions_angstrom": [[8.967, 6.445, 8.159], [2.798, 6.421, 14.919], [6.073, 5.278, 16.701], [5.093, 6.888, 9.616], [9.405, 0.626, 8.045], [8.846, 5.626, 12.383], [9.275, 4.518, 10.166], [9.169, 3.607, 6.29], [5.308, 5.463, 5.331], [4.956, 0.67, 14.234], [10.191, 7.938, 13.161], [10.118, 6.35, 13.098], [0.957, 5.666, 12.382], [7.286, 8.563, 7.923], [1.901, 3.538, 7.572], [1.994, 6.524, 16.287], [8.412, 0.34, 10.461], [2.056, 4.37, 9.005], [9.592, 10.4, 9.498], [2.735, 9.522, 9.639], [4.008, 9.13, 7.412], [3.652, 4.695, 9.09], [6.119, 5.39, 7.764], [0.86, 5.498, 8.832], [2.812, 1.208, 10.932], [4.968, -0.069, 11.649], [3.455, 10.267, 8.407], [10.311, 3.352, 12.262], [1.85, 10.395, 10.715], [6.698, 5.622, 6.212], [3.082, 10.198, 5.25], [0.515, 0.439, 9.998], [2.336, 0.606, 7.583], [4.946, 9.903, 13.216], [7.866, 4.524, 5.865], [1.104, 7.904, 16.284], [9.377, 0.523, 6.418], [7.292, 7.122, 5.856], [1.704, 3.716, 5.969], [3.676, 7.601, 5.116], [1.979, 0.696, 5.988], [1.486, 9.6, 12.003], [0.565, 0.228, 14.479], [3.804, 6.419, 7.296], [4.608, 0.813, 8.93], [5.88, 1.799, 14.948], [5.185, 2.454, 10.896], [8.884, 2.026, 5.966], [8.414, 7.812, 8.833], [9.402, 3.874, 7.875], [4.685, 5.792, 8.487], [0.396, 0.261, 5.841], [1.764, 3.81, 10.515], [5.344, 5.775, 15.384], [2.661, 4.949, 5.406], [9.754, 5.168, 8.78], [0.123, 4.007, 5.608], [4.088, 5.238, 12.777], [1.275, 4.085, 12.047], [6.52, 4.865, 10.231], [7.663, 7.393, 10.189], [7.172, 8.71, 6.289], [8.975, 4.147, 11.732], [5.474, 3.188, 14.2], [8.358, 9.813, 5.92], [4.127, 9.036, 5.795], [3.829, 6.07, 5.713], [2.122, 2.226, 5.413], [6.392, 6.441, 10.549], [4.404, 1.106, 10.641], [5.762, 9.239, 5.623], [9.647, 8.792, 9.17], [9.919, 5.862, 14.624], [9.604, 5.02, 16.302], [2.131, 1.36, 17.949], [4.176, 9.163, 22.217], [0.674, 5.282, 23.697], [2.423, 1.327, 23.32], [4.194, 8.089, 18.494], [7.671, 3.919, 22.227], [5.904, 5.24, 19.659], [2.424, 6.579, 23.325], [9.414, 5.329, 21.745], [7.676, 7.727, 23.752], [9.411, 0.078, 21.734], [0.673, 7.725, 23.748], [1.059, 5.272, 16.667], [0.673, 3.916, 22.222], [0.648, 1.432, 20.05], [4.164, 9.39, 20.104], [7.604, 4.185, 20.07], [5.926, 8.049, 21.936], [7.499, 1.239, 18.975], [2.422, 5.328, 21.742], [7.513, 4.553, 16.489], [0.545, 8.156, 18.251], [7.671, 2.474, 23.749], [7.673, 9.165, 22.217], [9.42, 2.803, 21.933], [9.364, 5.389, 19.623], [9.422, 8.049, 21.933], [0.672, 9.164, 22.218], [7.668, 0.032, 23.691], [0.664, 4.192, 20.128], [7.679, 7.986, 18.515], [0.616, 9.426, 19.961], [9.419, 1.328, 23.319], [5.922, 2.802, 21.936], [2.394, 0.2, 19.574], [5.925, 5.331, 21.743], [4.318, 1.277, 19.187], [9.233, 6.649, 17.849], [0.678, 2.743, 18.561], [5.54, 1.912, 16.571], [4.175, 0.029, 23.69], [2.425, 2.799, 21.93], [0.674, 2.472, 23.742], [9.383, 0.266, 19.516], [5.92, 0.079, 21.732], [4.174, 7.724, 23.747], [4.271, 6.669, 19.822], [2.424, 8.049, 21.933], [7.657, 6.688, 19.948], [5.925, 6.578, 23.33], [3.67, 8.945, 13.606], [3.842, 2.548, 17.558], [5.921, 1.325, 23.32], [2.454, 3.855, 18.354], [0.78, 6.62, 19.486], [0.665, 0.032, 23.69], [5.956, 0.185, 19.603], [2.086, 3.375, 13.259], [2.523, 5.384, 19.589], [9.81, 1.346, 17.88], [2.461, 9.12, 18.258], [4.242, 4.174, 20.171], [7.67, 5.282, 23.707], [9.422, 6.579, 23.329], [4.17, 2.471, 23.749], [4.174, 3.916, 22.224], [2.42, 0.076, 21.737], [9.894, 3.106, 15.803], [4.173, 5.281, 23.699], [5.21, 4.318, 17.743], [8.548, 10.193, 12.986], [7.465, 1.443, 15.03], [7.683, 9.401, 20.096], [7.282, 2.46, 9.346], [1.46, 8.952, 13.94], [5.929, 9.158, 18.17], [3.599, 4.342, 14.523], [9.304, 9.202, 18.131], [2.862, 2.721, 15.834], [9.512, 3.972, 18.213], [6.206, 8.945, 13.493], [6.204, 6.568, 17.781], [7.757, 3.171, 11.963], [1.017, 2.177, 14.758], [2.961, 6.608, 17.653], [4.87, 7.069, 13.644], [6.184, 6.497, 12.129], [5.761, 4.086, 12.118], [8.072, 2.281, 16.944]]}, "run_times": ["melt and quench of 2 cells with the learned potential PET-MAD, 64 runs (163 atoms): 1,997 to 6,034 s each on 4 vCPUs (AMD EPYC, Intel Xeon).", "r²SCAN relaxation, 128 runs (163 atoms): 150 to 2,032 s each on 16 vCPUs (AMD EPYC, Intel Xeon).", "HSE06 single point, 4 runs (163 atoms): 460 to 1,134 s each on 16 vCPUs (AMD EPYC, Intel Xeon)."]}